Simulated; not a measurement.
{"formula": "TiZn5", "space_group": "Immm", "property": "magnetic ground state among collinear orders", "method": {"name": "r²SCAN", "program": "dft", "known_error": "On metals with no moment on V to Ni or in an f shell in our tests, it told rightly whether a magnet has a net moment or is an antiferromagnet in 4 of 7, gave moments to 7 of 18 that have no magnetic order, and made weak magnets' moments several times too large. Its competing phases and elements may have used any of our builds. Put on one zero, their energies agreed within 0.13 meV per atom in nine of ten, but about one magnetic run in fifty ended in another state."}, "notes": ["The moments are spins alone, and a site's is that within a sphere whose radius is about 0.4 of its atom's shortest bond.", "r²SCAN can give a metal moments that are too large, or that the real one lacks, and can choose the wrong order."], "caution": "Some of these results are doubtful; see the notes after them.", "values": {"magnetic_order": "antiferromagnetic", "kind_of_order_is_decided_in_this_method": false, "net_moment_μB_per_formula_unit": 0.0, "site_moments_μB": {"Ti": [0.87, -0.87]}, "list_of_orders": [{"order": "parallel spins", "energy_meV_per_magnetic_atom": 0}, {"order": "the ground state's order (spins opposed in all of the Ti–Ti pairs at 4.17 Å, half at 5.19 Å and all at 5.55 Å)", "energy_meV_per_magnetic_atom": 4.5}, {"order": "spins opposed in all of the Ti–Ti pairs at 4.17 Å, half at 5.19 Å and none at 5.55 Å", "energy_meV_per_magnetic_atom": 23}, {"order": "spins opposed in none of the Ti–Ti pairs at 4.17 Å, half at 5.19 Å and all at 5.55 Å (0.6 μB on Ti)", "energy_meV_per_magnetic_atom": 25}]}, "structure": {"cell": {"a": 4.147, "b": 5.567, "c": 7.724}, "sites": [["Ti", "2a", 0, 0, 0], ["Zn", "2d", 0.5, 0, 0.5], ["Zn", "8l", 0, 0.2497, 0.3361]], "relaxed_in": "r²SCAN", "starting_structure": "a calculated one from the Alexandria database"}, "ground_state": {"method": "r²SCAN", "program": "dft", "energy_above_hull_meV_per_atom": 61}, "notes_on_the_results": {"notes": ["By their coarse meshes of k-points, the list's energies can be several meV off.", "Another structure of this formula, one from Alexandria in space group Cmmm, lies 44 meV per atom below the crystal.", "The magnetic order is undecided, since the lowest states are too close to rank with confidence. One of them has a net moment of 1.3 μB per formula unit, and the values are for another. Spins are opposed in all of the Ti–Ti pairs at 4.15 Å and in half at 5.19 Å. The spins form alternating (110) layers, 3.3 Å apart.", "This is the lowest state found from seven collinear starts. The list's distances and energies, per Ti, are from rougher runs with fewer k-points, on the structure relaxed from parallel spins. With the two compared states relaxed and with the full k-points, this state lies 0.4 meV per Ti below parallel spins. The list leaves out further states, from +27 up."]}}